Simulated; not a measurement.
{"formula": "C9H8BrN3O", "space_group": "P-1", "property": "relaxed structure and formation energy", "method": {"name": "r²SCAN+rVV10", "program": "dft", "known_error": "On molecular and organic crystals with hydrogen in our tests, none with a Hubbard U, it put 14 formation energies 0.1 eV per atom below their measured enthalpies, and made volumes 5% too small, on average. Its competing phases and elements may have used any of our builds. Put on one zero, their energies agreed within 0.13 meV per atom in nine of ten, but about one magnetic run in fifty ended in another state."}, "notes": ["The hull is built from a list of measured and predicted phases of these elements, in the same method. Most of those were relaxed by a learned potential and then loosely by DFT, which in a few left the potential's cell as it was.", "The formation energy leaves out zero-point energy, which matters with so much hydrogen.", "The cohesive energy is relative to free atoms, and not to free molecules.", "An organic compound can lie far above the hull and still keep, since its bonds change only over high barriers.", "The groups are judged by their atoms' distances, and leave out bonds to metals.", "A label such as C1 counts that element's sites, in the structure's order.", "The formation energy is relative to graphite, H₂ molecules, O₂ molecules, N₂ molecules and solid Br₂.", "Our list of phases has no other structure of this formula, so none was compared.", "In a crystal of molecules, the gap in r²SCAN+rVV10 was typically 35 to 45% narrower than by G₀W₀ in our tests."], "values": {"formation_energy_eV_per_atom": 0.002, "energy_above_hull_meV_per_atom": 375, "cohesive_energy_eV_per_atom": 4.85, "band_gap_eV": 3.36, "gap_is_direct": false, "least_direct_gap_eV": 3.41, "density_g_per_cm3": 1.86, "volume_Å3_per_atom": 10.31, "magnetic_order": "none", "covalent_groups_of_non_metals_per_formula_unit": {"C9H8BrN3O": 1}, "dimensions_of_bonding": 0, "is_polar": false, "nearest_neighbours_Å": {"C–H": 1.08, "N–N": 1.14, "C–O": 1.22, "C–C": 1.38, "C–Br": 1.89}, "neighbours": {"C1, C3, C4 and C6": "1 H at 1.08 Å and 2 C at 1.38 to 1.40 Å (C–C–C 119 to 121°)", "C2": "3 C (2 at 1.40 and 1 at 1.48 Å)", "C5": "1 O at 1.22 Å and 2 C at 1.48 and 1.51 Å", "C7": "2 H at 1.10 Å (105° apart) and 2 C at 1.51 Å (C–C–C 111°)", "C8": "2 C at 1.39 Å (122° apart) and 1 Br at 1.89 Å", "C9": "2 H at 1.09 Å (107° apart), 1 N at 1.48 Å and 1 C at 1.51 Å (N–C–C 108°)", "H1, H2, H3, H4, H5, H6, H7 and H8": "1 C at 1.08 to 1.10 Å", "O": "1 C at 1.22 Å", "N1": "1 N at 1.22 Å and 1 C at 1.48 Å (N–N–C 116°)", "N2": "1 N at 1.14 Å", "N3": "2 N at 1.14 and 1.22 Å (172° apart)", "Br": "1 C at 1.89 Å"}, "lowest_mixture_of_other_formulas": [{"formula": "C", "share_of_atoms": 0.364}, {"formula": "NH4Br", "space_group": "P-43m", "share_of_atoms": 0.273, "formation_energy_eV_per_atom": -0.6, "structure_is_from": "the Materials Project"}, {"formula": "NH4CH2O2N", "space_group": "Ibam", "share_of_atoms": 0.25, "formation_energy_eV_per_atom": -0.731, "structure_is_from": "the Materials Project"}, {"formula": "C3H6N6", "space_group": "P2_1/c", "share_of_atoms": 0.114, "formation_energy_eV_per_atom": -0.23}], "energy_above_that_mixture_meV_per_atom": 375}, "measured": ["Measured at 150 K: a = 3.952 Å, b = 8.802 Å, c = 13.990 Å, α = 94.51°, β = 95.29° and γ = 95.82° (Sankaranarayanan et al., Organic letters, 2008; COD 1504560). The relaxed volume is 5.5% smaller. In the measured cell, the relaxed fractional coordinates put every atom within 0.17 Å of its measured place.", "Measured: volume 10.91 Å³/atom (150 K, diffraction)."], "structure": {"cell": {"a": 3.827, "b": 8.692, "c": 13.866, "alpha": 94.4, "beta": 96.48, "gamma": 96.09}, "sites": [["C", "2i", 0.0172, 0.3413, 0.234], ["C", "2i", 0.0013, 0.8085, 0.735], ["C", "2i", 0.0937, 0.0702, 0.2048], ["C", "2i", 0.1193, 0.3692, 0.1434], ["C", "2i", 0.1311, 0.8452, 0.6418], ["C", "2i", 0.201, 0.0967, 0.1149], ["C", "2i", 0.1946, 0.7142, 0.5701], ["C", "2i", 0.2081, 0.2458, 0.0848], ["C", "2i", 0.3258, 0.7775, 0.4804], ["H", "2i", 0.0492, 0.3658, 0.4492], ["H", "2i", 0.055, 0.563, 0.7206], ["H", "2i", 0.0795, 0.9544, 0.2291], ["H", "2i", 0.1244, 0.4841, 0.1182], ["H", "2i", 0.1345, 0.8454, 0.4439], ["H", "2i", 0.2763, 0.0027, 0.0687], ["H", "2i", 0.3862, 0.6446, 0.6053], ["H", "2i", 0.4281, 0.145, 0.5007], ["O", "2i", 0.1871, 0.9801, 0.6227], ["N", "2i", 0.3835, 0.6442, 0.4129], ["N", "2i", 0.3863, 0.3112, 0.7342], ["N", "2i", 0.5032, 0.6765, 0.3379], ["Br", "2i", 0.3327, 0.2797, 0.9593]], "relaxed_in": "r²SCAN+rVV10", "before_relaxation": {"source": "a measured one from the Crystallography Open Database", "space_group": "P-1", "cell": {"a": 3.952, "b": 8.802, "c": 13.99, "alpha": 94.51, "beta": 95.29, "gamma": 95.82}, "sites": [["C", "2i", 0.0047, 0.3401, 0.2322], ["C", "2i", 0.0079, 0.8075, 0.7364], ["C", "2i", 0.0904, 0.0725, 0.2041], ["C", "2i", 0.1084, 0.3667, 0.1423], ["C", "2i", 0.1331, 0.8434, 0.6422], ["C", "2i", 0.1989, 0.0987, 0.1152], ["C", "2i", 0.2004, 0.7147, 0.5708], ["C", "2i", 0.2029, 0.2456, 0.0845], ["C", "2i", 0.3211, 0.7757, 0.4802], ["H", "2i", 0.0118, 0.3559, 0.4461], ["H", "2i", 0.0579, 0.5777, 0.7274], ["H", "2i", 0.0823, 0.9723, 0.2252], ["H", "2i", 0.1145, 0.4664, 0.1205], ["H", "2i", 0.1472, 0.835, 0.4497], ["H", "2i", 0.2698, 0.0176, 0.0756], ["H", "2i", 0.3764, 0.6559, 0.6008], ["H", "2i", 0.4633, 0.1557, 0.5039], ["O", "2i", 0.1785, 0.9771, 0.6226], ["N", "2i", 0.3766, 0.6431, 0.4134], ["N", "2i", 0.4201, 0.3076, 0.7354], ["N", "2i", 0.4828, 0.6773, 0.3372], ["Br", "2i", 0.3339, 0.2787, 0.9603]]}}, "notes_on_the_results": {"notes": ["DFT reaches this structure both by itself and after a learned potential has taken the relaxation's first steps. No distortion of lower symmetry was looked for, except any that an order of spins or orbitals brings, so the crystal may be unstable against one.", "Its volume ends 5% smaller than in the measured structure from which it began. The calculation leaves out thermal and zero-point expansion.", "The strongest bonds, judged by their lengths, form separate C₉H₈ON₃Br groups, and the shortest contact between those is H–O at 2.24 Å. Between atoms other than H it is O–N at 3.08 Å.", "No moments survive from a start with parallel spins.", "The band gap is indirect, from a point near k = (0.09, −0.52, 0.08) to the zone-boundary point k = (0.5, 0, −0.5). The least direct gap lies at the zone-boundary point k = (0.5, 0, 0). Here k is in the reciprocal axes of the conventional cell."]}, "run_times": {"relaxation_and_ground_state": ["The learned potential PET-MAD, first guess at the structure, which DFT may not use (44 atoms): 42 s on 4 vCPUs (AMD EPYC).", "r²SCAN+rVV10 single point, 2 runs (44 atoms, 20 k-points, spin-polarised): 6 to 8 s each on 16 vCPUs (AMD EPYC).", "r²SCAN+rVV10 relaxation, 5 runs (44 atoms): from 8 s (24 k-points, 2 steps) to 35 s (20 k-points, 15 steps) on 16 vCPUs, summing to 1.8 min.", "r²SCAN+rVV10 single point with band energies, 3 runs (44 atoms, 24 k-points): from 6 s (bands at 15 k-points) to 11 s (bands at 98 k-points) on 16 vCPUs (AMD EPYC), summing to 27 s.", "Together these used 42 vCPU-minutes."]}}